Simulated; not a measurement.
{"material": "amorphous Si₁O₁.₄₅N₀.₃₆ on Ga₂AsP", "family": "amorphous insulators on silicon, germanium and other cubic channels", "design": {"channel": "Ga2AsP", "host": "Si", "guest": null, "share": 0.2, "nitrogen": 0.2}, "what": "one periodic stack of amorphous Si₁O₁.₄₅N₀.₃₆ and Ga₂AsP(001), with two interfaces", "formula": "Ga48As20N20O84P20Si51", "method": "A stack is periodic, with two abrupt interfaces on Ga₂AsP(001), and has no native oxide, interlayer, hydrogen or fixed charge. Both of the channel's faces end in Ga. The insulator has just enough extra anions to take the electrons of the faces' cut bonds. The channel is an unstrained, ordered cell of eight atoms, and not a random alloy. The insulator was melted and quenched between the faces by the learned potential PET-MAD, with every mass set to 25 u, under restraints that keep the channel whole, its back bonds free of anions, the anions apart and the film unpolarised. Then r²SCAN relaxed it for up to about eight steps at one k-point, with the channel's inner planes held, and lined up the two sides by the potentials at their atoms. The insulator's edges are medians over 6 cells of the glass alone, which PET-MAD quenched and r²SCAN relaxed. They are from PBE0 with 1/ε∞ of exact exchange, in one snapshot of PET-MAD's zero-point and 300 K vibrations. The channel's edges are HSE06's at r²SCAN's lattice, with the valence edge raised as spin–orbit coupling raises r²SCAN's. The code is our DFT code, but for the channel's lattice and spin–orbit shift and the glass's ε∞, which are VASP's.", "check_against_measurements": {"summary": "This method failed its check, against internal photoemission from one group on 12 channels and photoemission from seven groups on silicon. Between channels, a change in the insulator's conduction edge over the channel's valence edge was 0.68 eV off (root mean square), where 0.5 was allowed and predicting no change gives 0.70. A change of insulator was 0.69 eV off for electrons, against 0.64, and 0.87 for holes, against 0.92. Without silica, both were about twice as far off as predicting no change. Against internal photoemission, the conduction edges of insulators other than silica lay 0.5 eV too low on silicon, on average, and 0.5 eV too high on germanium. Barriers for holes were 0.7 eV too high on average, and Al₂O₃'s and HfO₂'s on silicon 0.9 to 2.3 eV too high. Nine of the alloy channels weren't compared, SiGe among them. The channel's gap, which the barrier for electrons subtracts, is unchecked, as are the density, the permittivity and the bonds.", "properties": {}}, "caveats": ["The potential feels no long-range field, and it sets where the ions near the interface end up, and so the interface's dipole. Melting eight pairs again in r²SCAN moved their mean barriers by up to 0.7 eV, and the standard errors leave that out.", "A stack has a gap if r²SCAN gives it over 0.3 eV at its one k-point. The others are averaged in, and the mean is unsound if they are the majority.", "By our own rule, a cell is partly crystallised if its cations' strongest Bragg peak is over half a perfect crystal's. Glassy ones have 0.15 to 0.4 of it, and some lie between.", "The hybrid's gaps of these glasses can miss those of real films by about 2 eV either way. Silica's is 9.9 eV against a measured 8.9 (Afanas'ev and Stesmans, 2000)."], "this_stack": {"electron_barrier_ev": 4.342, "hole_barrier_ev": 1.252, "r2scan_gap_at_one_k_point_ev": 0.152}, "mean_of_all_stacks": {"electron_barrier_ev": 3.496, "hole_barrier_ev": 2.09, "percent_with_a_gap": 60.0}, "partly_crystallised": false, "strongest_bragg_peak_of_the_cations": 0.169, "mean_atom_of_the_channel_faces": {"bonds_to_insulator_anions": 1.812, "bonds_to_insulator_cations": 0.188, "bonds_along_the_face": 0.0, "share_with_under_four_bonds": 0.188}, "largest_force_left_ev_angstrom": 0.136, "quench_ps": 13.8, "structure_from_learned_potential": {"lattice_angstrom": [[11.115, 0.0, 0.0], [0.0, 11.115, 0.0], [0.0, 0.0, 31.924]], "sites_fractional": [["Ga", 0.9975, 0.0103, 0.4454], ["Ga", 0.2316, 0.2289, 0.426], ["Ga", 0.0372, 0.5359, 0.4349], ["Ga", 0.2469, 0.7468, 0.4306], ["Ga", 0.5047, 0.9624, 0.4302], ["Ga", 0.7767, 0.2763, 0.4584], ["Ga", 0.496, 0.4913, 0.4283], ["Ga", 0.7532, 0.7296, 0.4281], ["P", 0.1227, 0.3775, 0.3932], ["As", 0.3869, 0.1175, 0.3931], ["P", 0.1177, 0.8815, 0.3964], ["As", 0.3742, 0.624, 0.3867], ["P", 0.6392, 0.3709, 0.3974], ["As", 0.8652, 0.1322, 0.4013], ["P", 0.6275, 0.8559, 0.3856], ["As", 0.8919, 0.6218, 0.3848], ["Ga", 0.9949, 0.2443, 0.3507], ["Ga", 0.2445, 0.9998, 0.3494], ["Ga", 0.0113, 0.7584, 0.3464], ["Ga", 0.2435, 0.4963, 0.3465], ["Ga", 0.5129, 0.2539, 0.3499], ["Ga", 0.7467, 0.002, 0.3503], ["Ga", 0.5017, 0.7464, 0.3439], ["Ga", 0.7454, 0.4968, 0.3484], ["P", 0.125, 0.125, 0.3047], ["As", 0.375, 0.375, 0.3047], ["P", 0.125, 0.625, 0.3047], ["As", 0.375, 0.875, 0.3047], ["P", 0.625, 0.125, 0.3047], ["As", 0.875, 0.375, 0.3047], ["P", 0.625, 0.625, 0.3047], ["As", 0.875, 0.875, 0.3047], ["Ga", 0.0044, 0.0, 0.2611], ["Ga", 0.2456, 0.25, 0.2611], ["Ga", 0.0044, 0.5, 0.2611], ["Ga", 0.2456, 0.75, 0.2611], ["Ga", 0.5044, 0.0, 0.2611], ["Ga", 0.7456, 0.25, 0.2611], ["Ga", 0.5044, 0.5, 0.2611], ["Ga", 0.7456, 0.75, 0.2611], ["P", 0.125, 0.375, 0.2176], ["As", 0.375, 0.125, 0.2176], ["P", 0.125, 0.875, 0.2176], ["As", 0.375, 0.625, 0.2176], ["P", 0.625, 0.375, 0.2176], ["As", 0.875, 0.125, 0.2176], ["P", 0.625, 0.875, 0.2176], ["As", 0.875, 0.625, 0.2176], ["Ga", 0.0044, 0.25, 0.1741], ["Ga", 0.2456, 0.0, 0.1741], ["Ga", 0.0044, 0.75, 0.1741], ["Ga", 0.2456, 0.5, 0.1741], ["Ga", 0.5044, 0.25, 0.1741], ["Ga", 0.7456, 0.0, 0.1741], ["Ga", 0.5044, 0.75, 0.1741], ["Ga", 0.7456, 0.5, 0.1741], ["P", 0.125, 0.125, 0.1306], ["As", 0.375, 0.375, 0.1306], ["P", 0.125, 0.625, 0.1306], ["As", 0.375, 0.875, 0.1306], ["P", 0.625, 0.125, 0.1306], ["As", 0.875, 0.375, 0.1306], ["P", 0.625, 0.625, 0.1306], ["As", 0.875, 0.875, 0.1306], ["Ga", 0.0025, 0.0068, 0.0863], ["Ga", 0.2397, 0.2547, 0.0894], ["Ga", 0.9944, 0.5077, 0.0863], ["Ga", 0.247, 0.7491, 0.0874], ["Ga", 0.5056, 0.0021, 0.0884], ["Ga", 0.7516, 0.2504, 0.0854], ["Ga", 0.504, 0.5028, 0.0883], ["Ga", 0.7452, 0.7562, 0.0853], ["P", 0.1227, 0.3797, 0.0474], ["As", 0.3712, 0.1301, 0.0462], ["P", 0.1396, 0.8906, 0.0428], ["As", 0.3806, 0.6296, 0.0435], ["P", 0.6314, 0.3906, 0.0443], ["As", 0.8867, 0.1323, 0.0383], ["P", 0.6277, 0.8918, 0.0426], ["As", 0.8583, 0.626, 0.0374], ["Ga", 0.0315, 0.2571, 0.9962], ["Ga", 0.3078, 0.9682, 0.0013], ["Ga", 0.0157, 0.7527, 0.0109], ["Ga", 0.234, 0.5124, 0.0066], ["Ga", 0.4931, 0.2714, 0.0111], ["Ga", 0.718, 0.0525, 0.9977], ["Ga", 0.5075, 0.7584, 0.9998], ["Ga", 0.6986, 0.525, 0.9862], ["O", 0.0367, 0.1706, 0.6952], ["O", 0.9802, 0.9315, 0.5836], ["Si", 0.2157, 0.3419, 0.5482], ["O", 0.5981, 0.608, 0.8766], ["O", 0.7149, 0.089, 0.8677], ["Si", 0.0711, 0.3634, 0.8592], ["Si", 0.8936, 0.2015, 0.6919], ["Si", 0.6461, 0.3055, 0.9341], ["O", 0.1599, 0.478, 0.8676], ["O", 0.311, 0.1998, 0.9074], ["O", 0.8344, 0.4999, 0.6132], ["Si", 0.727, 0.3221, 0.7644], ["Si", 0.4583, 0.0512, 0.7868], ["Si", 0.6931, 0.8546, 0.594], ["Si", 0.051, 0.6574, 0.5148], ["O", 0.0188, 0.5162, 0.5361], ["N", 0.5082, 0.168, 0.8165], ["Si", 0.6315, 0.6931, 0.9174], ["O", 0.0654, 0.6083, 0.7633], ["O", 0.5768, 0.7881, 0.502], ["Si", 0.5155, 0.8119, 0.7766], ["O", 0.4413, 0.1361, 0.7452], ["Si", 0.2247, 0.608, 0.865], ["O", 0.4791, 0.0579, 0.9109], ["O", 0.1994, 0.683, 0.8234], ["O", 0.3272, 0.9798, 0.7892], ["Si", 0.4455, 0.3508, 0.5085], ["Si", 0.8213, 0.9349, 0.6744], ["N", 0.7086, 0.7021, 0.6077], ["O", 0.0971, 0.3292, 0.8113], ["Si", 0.4388, 0.7701, 0.6877], ["O", 0.8859, 0.0356, 0.9268], ["O", 0.3066, 0.4295, 0.6667], ["N", 0.087, 0.283, 0.5245], ["O", 0.1463, 0.4046, 0.7367], ["N", 0.7663, 0.8974, 0.5451], ["Si", 0.8256, 0.6238, 0.5871], ["Si", 0.2217, 0.7147, 0.5909], ["Si", 0.3077, 0.3072, 0.6398], ["O", 0.7322, 0.2675, 0.8125], ["O", 0.5578, 0.945, 0.7921], ["Si", 0.9115, 0.7068, 0.9072], ["N", 0.8686, 0.4001, 0.4848], ["Si", 0.2031, 0.3215, 0.774], ["O", 0.0314, 0.8269, 0.7946], ["O", 0.3911, 0.8358, 0.4497], ["Si", 0.2568, 0.5642, 0.6619], ["Si", 0.4813, 0.6916, 0.8631], ["Si", 0.8087, 0.5452, 0.7233], ["O", 0.4604, 0.739, 0.8163], ["Si", 0.9233, 0.8329, 0.8267], ["O", 0.6787, 0.3194, 0.605], ["Si", 0.6848, 0.8906, 0.4987], ["N", 0.7129, 0.1731, 0.9529], ["Si", 0.9635, 0.379, 0.5289], ["N", 0.4985, 0.2939, 0.9556], ["O", 0.24, 0.585, 0.6123], ["O", 0.2219, 0.083, 0.5337], ["O", 0.1677, 0.6764, 0.9059], ["O", 0.3743, 0.676, 0.5081], ["O", 0.7538, 0.8916, 0.7179], ["O", 0.9267, 0.7134, 0.8569], ["Si", 0.3594, 0.0452, 0.5461], ["O", 0.3542, 0.7731, 0.587], ["O", 0.7067, 0.5893, 0.4591], ["O", 0.1636, 0.6976, 0.5452], ["O", 0.9849, 0.8237, 0.929], ["O", 0.2235, 0.0003, 0.7109], ["O", 0.1437, 0.8013, 0.6204], ["O", 0.9336, 0.3977, 0.8759], ["Si", 0.1769, 0.1401, 0.7069], ["Si", 0.9272, 0.9119, 0.5372], ["O", 0.8034, 0.8458, 0.7994], ["Si", 0.5149, 0.9277, 0.9289], ["O", 0.9516, 0.9446, 0.8578], ["N", 0.6002, 0.0079, 0.4761], ["O", 0.5853, 0.3187, 0.7519], ["Si", 0.6398, 0.6177, 0.6471], ["O", 0.3756, 0.9189, 0.5214], ["Si", 0.4204, 0.8889, 0.6072], ["N", 0.4262, 0.8904, 0.9714], ["O", 0.1534, 0.1752, 0.9693], ["O", 0.8905, 0.3231, 0.5679], ["O", 0.1332, 0.1339, 0.4583], ["O", 0.4865, 0.1185, 0.5391], ["O", 0.8282, 0.0786, 0.6813], ["Si", 0.636, 0.1988, 0.8435], ["O", 0.6662, 0.9528, 0.9404], ["O", 0.5181, 0.3969, 0.5497], ["N", 0.3989, 0.4615, 0.4742], ["O", 0.2001, 0.4728, 0.9522], ["O", 0.9457, 0.7027, 0.594], ["O", 0.9391, 0.6199, 0.4753], ["O", 0.5154, 0.2559, 0.4775], ["Si", 0.5842, 0.1409, 0.5011], ["N", 0.9604, 0.5765, 0.9303], ["N", 0.5278, 0.802, 0.8991], ["N", 0.4248, 0.8368, 0.7347], ["O", 0.0967, 0.2473, 0.8884], ["Si", 0.1269, 0.7255, 0.7822], ["N", 0.3464, 0.3509, 0.7845], ["O", 0.3557, 0.0151, 0.5952], ["O", 0.5522, 0.8847, 0.5856], ["O", 0.2597, 0.2006, 0.6695], ["Si", 0.1134, 0.586, 0.9409], ["O", 0.9837, 0.7907, 0.5155], ["Si", 0.8944, 0.432, 0.9245], ["O", 0.2069, 0.7951, 0.7491], ["O", 0.566, 0.7152, 0.6738], ["O", 0.1281, 0.6527, 0.9875], ["Si", 0.9991, 0.8254, 0.6201], ["O", 0.19, 0.1875, 0.7541], ["O", 0.8409, 0.678, 0.7403], ["Si", 0.4558, 0.2055, 0.9123], ["Si", 0.4326, 0.8047, 0.4989], ["Si", 0.2898, 0.9132, 0.7448], ["Si", 0.5486, 0.3831, 0.6008], ["O", 0.6293, 0.7347, 0.762], ["Si", 0.9943, 0.9583, 0.9057], ["Si", 0.2943, 0.5595, 0.4966], ["O", 0.4449, 0.2985, 0.6212], ["O", 0.2464, 0.4809, 0.5357], ["Si", 0.4622, 0.2641, 0.773], ["N", 0.1666, 0.6208, 0.4688], ["N", 0.9428, 0.8545, 0.6659], ["Si", 0.0684, 0.5186, 0.7237], ["O", 0.7588, 0.4645, 0.7618], ["O", 0.9614, 0.3488, 0.9578], ["N", 0.578, 0.2738, 0.8861], ["O", 0.3461, 0.6606, 0.6821], ["O", 0.4134, 0.882, 0.6568], ["O", 0.8236, 0.2551, 0.7333], ["Si", 0.173, 0.1636, 0.919], ["O", 0.9343, 0.4843, 0.7093], ["N", 0.9848, 0.0287, 0.505], ["O", 0.1249, 0.0226, 0.9105], ["N", 0.5981, 0.6495, 0.9674], ["O", 0.1285, 0.5815, 0.6836], ["O", 0.3669, 0.6075, 0.8736], ["O", 0.7289, 0.9334, 0.6338], ["O", 0.875, 0.2919, 0.6517], ["O", 0.7723, 0.7289, 0.9172], ["O", 0.3259, 0.2778, 0.523], ["Si", 0.8195, 0.355, 0.6111], ["Si", 0.1018, 0.1307, 0.5103], ["Si", 0.7612, 0.792, 0.7538], ["N", 0.7413, 0.4291, 0.938], ["Si", 0.8138, 0.5474, 0.4906], ["O", 0.2209, 0.3175, 0.5977], ["O", 0.7894, 0.5894, 0.5382], ["O", 0.7866, 0.8514, 0.4645], ["Si", 0.7451, 0.066, 0.9164], ["O", 0.5574, 0.5144, 0.6235], ["O", 0.7176, 0.1974, 0.505], ["O", 0.7191, 0.5505, 0.6832]]}, "structure_after_r2scan": {"lattice_angstrom": [[11.115, 0.0, 0.0], [0.0, 11.115, 0.0], [0.0, 0.0, 31.924]], "sites_fractional": [["Ga", 0.9935, 0.9981, 0.4445], ["Ga", 0.2392, 0.2293, 0.4414], ["Ga", 0.0349, 0.5298, 0.4316], ["Ga", 0.2423, 0.7379, 0.4296], ["Ga", 0.495, 0.9584, 0.4296], ["Ga", 0.7639, 0.26, 0.4581], ["Ga", 0.5206, 0.5044, 0.4326], ["Ga", 0.7475, 0.7267, 0.4263], ["P", 0.1284, 0.3662, 0.3968], ["As", 0.3788, 0.119, 0.396], ["P", 0.1158, 0.8758, 0.3955], ["As", 0.3802, 0.6188, 0.3879], ["P", 0.6381, 0.3654, 0.3967], ["As", 0.8635, 0.1251, 0.4015], ["P", 0.6228, 0.8556, 0.385], ["As", 0.8886, 0.6206, 0.3835], ["Ga", 0.9972, 0.2432, 0.3524], ["Ga", 0.2435, 0.0006, 0.3506], ["Ga", 0.0099, 0.757, 0.3459], ["Ga", 0.244, 0.4922, 0.3488], ["Ga", 0.5082, 0.2505, 0.3513], ["Ga", 0.7452, 0.0006, 0.3503], ["Ga", 0.4985, 0.7439, 0.3437], ["Ga", 0.7427, 0.4928, 0.3484], ["P", 0.125, 0.125, 0.3047], ["As", 0.375, 0.375, 0.3047], ["P", 0.125, 0.625, 0.3047], ["As", 0.375, 0.875, 0.3047], ["P", 0.625, 0.125, 0.3047], ["As", 0.875, 0.375, 0.3047], ["P", 0.625, 0.625, 0.3047], ["As", 0.875, 0.875, 0.3047], ["Ga", 0.0044, 0.0, 0.2611], ["Ga", 0.2456, 0.25, 0.2611], ["Ga", 0.0044, 0.5, 0.2611], ["Ga", 0.2456, 0.75, 0.2611], ["Ga", 0.5044, 0.0, 0.2611], ["Ga", 0.7456, 0.25, 0.2611], ["Ga", 0.5044, 0.5, 0.2611], ["Ga", 0.7456, 0.75, 0.2611], ["P", 0.125, 0.375, 0.2176], ["As", 0.375, 0.125, 0.2176], ["P", 0.125, 0.875, 0.2176], ["As", 0.375, 0.625, 0.2176], ["P", 0.625, 0.375, 0.2176], ["As", 0.875, 0.125, 0.2176], ["P", 0.625, 0.875, 0.2176], ["As", 0.875, 0.625, 0.2176], ["Ga", 0.0044, 0.25, 0.1741], ["Ga", 0.2456, 0.0, 0.1741], ["Ga", 0.0044, 0.75, 0.1741], ["Ga", 0.2456, 0.5, 0.1741], ["Ga", 0.5044, 0.25, 0.1741], ["Ga", 0.7456, 0.0, 0.1741], ["Ga", 0.5044, 0.75, 0.1741], ["Ga", 0.7456, 0.5, 0.1741], ["P", 0.125, 0.125, 0.1306], ["As", 0.375, 0.375, 0.1306], ["P", 0.125, 0.625, 0.1306], ["As", 0.375, 0.875, 0.1306], ["P", 0.625, 0.125, 0.1306], ["As", 0.875, 0.375, 0.1306], ["P", 0.625, 0.625, 0.1306], ["As", 0.875, 0.875, 0.1306], ["Ga", 0.0013, 0.0065, 0.0858], ["Ga", 0.2391, 0.2538, 0.0891], ["Ga", 0.9927, 0.5088, 0.0854], ["Ga", 0.2437, 0.7495, 0.087], ["Ga", 0.5063, 0.0009, 0.0876], ["Ga", 0.7495, 0.2502, 0.0851], ["Ga", 0.5019, 0.5038, 0.0879], ["Ga", 0.7449, 0.755, 0.0846], ["P", 0.1183, 0.3759, 0.047], ["As", 0.3662, 0.1248, 0.0459], ["P", 0.1316, 0.8857, 0.0416], ["As", 0.3736, 0.6269, 0.0432], ["P", 0.6249, 0.3863, 0.0438], ["As", 0.8817, 0.1306, 0.0381], ["P", 0.6255, 0.8871, 0.0416], ["As", 0.8531, 0.6218, 0.0358], ["Ga", 0.026, 0.2529, 0.9956], ["Ga", 0.2978, 0.9637, 0.0011], ["Ga", 0.0068, 0.7506, 0.0062], ["Ga", 0.225, 0.5107, 0.0056], ["Ga", 0.4838, 0.2683, 0.0103], ["Ga", 0.7148, 0.0482, 0.9967], ["Ga", 0.5008, 0.7538, 0.9997], ["Ga", 0.6878, 0.5149, 0.9849], ["O", 0.0161, 0.1503, 0.6928], ["O", 0.9684, 0.914, 0.5823], ["Si", 0.203, 0.3255, 0.5405], ["O", 0.5841, 0.5964, 0.8766], ["O", 0.6976, 0.0747, 0.8664], ["Si", 0.056, 0.3467, 0.8576], ["Si", 0.873, 0.1826, 0.6901], ["Si", 0.6328, 0.2937, 0.9321], ["O", 0.1469, 0.459, 0.8673], ["O", 0.2955, 0.189, 0.9069], ["O", 0.8173, 0.4823, 0.61], ["Si", 0.7072, 0.3045, 0.7624], ["Si", 0.4397, 0.0338, 0.7849], ["Si", 0.6759, 0.8356, 0.5931], ["Si", 0.0373, 0.6418, 0.5132], ["O", 0.0071, 0.5004, 0.5341], ["N", 0.4883, 0.1497, 0.8155], ["Si", 0.6163, 0.6823, 0.917], ["O", 0.0462, 0.5895, 0.7613], ["O", 0.5654, 0.7755, 0.4998], ["Si", 0.4976, 0.7938, 0.7753], ["O", 0.4225, 0.1188, 0.7436], ["Si", 0.2114, 0.589, 0.8629], ["O", 0.4617, 0.0466, 0.9103], ["O", 0.1868, 0.6595, 0.8205], ["O", 0.3093, 0.9602, 0.7868], ["Si", 0.4332, 0.3415, 0.5028], ["Si", 0.8011, 0.9165, 0.6733], ["N", 0.6902, 0.6827, 0.6058], ["O", 0.0809, 0.3111, 0.8099], ["Si", 0.4205, 0.7457, 0.6862], ["O", 0.8687, 0.0195, 0.9261], ["O", 0.2816, 0.4052, 0.6615], ["N", 0.07, 0.2687, 0.5212], ["O", 0.125, 0.3851, 0.7346], ["N", 0.7525, 0.8801, 0.5451], ["Si", 0.8087, 0.6081, 0.5852], ["Si", 0.2038, 0.6981, 0.5895], ["Si", 0.2942, 0.2821, 0.6358], ["O", 0.7129, 0.2511, 0.8107], ["O", 0.5395, 0.928, 0.7895], ["Si", 0.896, 0.6936, 0.907], ["N", 0.8485, 0.3853, 0.485], ["Si", 0.1854, 0.303, 0.7715], ["O", 0.0191, 0.8071, 0.7952], ["O", 0.3828, 0.831, 0.4482], ["Si", 0.2367, 0.5422, 0.659], ["Si", 0.4656, 0.6771, 0.8627], ["Si", 0.7893, 0.5266, 0.7211], ["O", 0.444, 0.7263, 0.8165], ["Si", 0.9083, 0.815, 0.8259], ["O", 0.6635, 0.3024, 0.5996], ["Si", 0.6726, 0.8792, 0.4987], ["N", 0.6999, 0.1614, 0.9512], ["Si", 0.9474, 0.3648, 0.5276], ["N", 0.4865, 0.2831, 0.9546], ["O", 0.2213, 0.5664, 0.6094], ["O", 0.2093, 0.0791, 0.5355], ["O", 0.1535, 0.6616, 0.9031], ["O", 0.3596, 0.6718, 0.5066], ["O", 0.7339, 0.8744, 0.7171], ["O", 0.9104, 0.6974, 0.8569], ["Si", 0.3447, 0.0325, 0.5464], ["O", 0.3352, 0.7582, 0.5849], ["O", 0.6924, 0.5789, 0.4563], ["O", 0.1491, 0.6816, 0.5434], ["O", 0.9708, 0.8098, 0.9297], ["O", 0.2061, 0.9812, 0.7087], ["O", 0.1259, 0.7815, 0.6199], ["O", 0.9201, 0.3844, 0.8752], ["Si", 0.1569, 0.1204, 0.7039], ["Si", 0.9133, 0.8939, 0.5365], ["O", 0.7896, 0.8267, 0.798], ["Si", 0.4995, 0.9169, 0.9281], ["O", 0.9357, 0.9267, 0.8574], ["N", 0.5862, 0.9966, 0.4774], ["O", 0.5658, 0.3, 0.7503], ["Si", 0.6216, 0.5967, 0.6449], ["O", 0.3609, 0.9104, 0.5199], ["Si", 0.4051, 0.8699, 0.6061], ["N", 0.4161, 0.8841, 0.9723], ["O", 0.1417, 0.1631, 0.9688], ["O", 0.8817, 0.3046, 0.5672], ["O", 0.1266, 0.116, 0.4592], ["O", 0.4627, 0.117, 0.5368], ["O", 0.8065, 0.0609, 0.6794], ["Si", 0.6168, 0.1825, 0.8414], ["O", 0.6496, 0.9402, 0.9388], ["O", 0.4842, 0.3695, 0.5492], ["N", 0.4035, 0.4637, 0.4724], ["O", 0.1863, 0.4623, 0.9523], ["O", 0.9286, 0.6868, 0.5916], ["O", 0.9286, 0.6008, 0.4727], ["O", 0.5108, 0.2469, 0.4747], ["Si", 0.5707, 0.1309, 0.5011], ["N", 0.9467, 0.5645, 0.9305], ["N", 0.5099, 0.7885, 0.8993], ["N", 0.4061, 0.8139, 0.7331], ["O", 0.0793, 0.2312, 0.8876], ["Si", 0.1109, 0.7048, 0.7802], ["N", 0.3272, 0.334, 0.782], ["O", 0.3452, 0.9994, 0.595], ["O", 0.5353, 0.8653, 0.5833], ["O", 0.2359, 0.1783, 0.6644], ["Si", 0.1006, 0.5749, 0.9393], ["O", 0.9679, 0.7734, 0.5135], ["Si", 0.8815, 0.4201, 0.9236], ["O", 0.187, 0.7763, 0.7466], ["O", 0.5483, 0.6924, 0.6725], ["O", 0.12, 0.6477, 0.9852], ["Si", 0.9813, 0.808, 0.6195], ["O", 0.1711, 0.1694, 0.7509], ["O", 0.8209, 0.6597, 0.7378], ["Si", 0.4406, 0.1943, 0.9113], ["Si", 0.422, 0.798, 0.4974], ["Si", 0.2716, 0.8933, 0.7425], ["Si", 0.5307, 0.3609, 0.5993], ["O", 0.6123, 0.7163, 0.7618], ["Si", 0.9783, 0.9439, 0.9051], ["Si", 0.2881, 0.552, 0.4938], ["O", 0.4366, 0.273, 0.6232], ["O", 0.2393, 0.4645, 0.5308], ["Si", 0.4419, 0.247, 0.7713], ["N", 0.1586, 0.612, 0.4664], ["N", 0.9216, 0.8368, 0.6642], ["Si", 0.0489, 0.4996, 0.7215], ["O", 0.7389, 0.4469, 0.7598], ["O", 0.9471, 0.3384, 0.9578], ["N", 0.5628, 0.2595, 0.8847], ["O", 0.3289, 0.6352, 0.6797], ["O", 0.3965, 0.8585, 0.6554], ["O", 0.8041, 0.2367, 0.7317], ["Si", 0.1579, 0.15, 0.9181], ["O", 0.9147, 0.466, 0.7073], ["N", 0.9728, 0.0107, 0.5043], ["O", 0.1083, 0.0089, 0.9107], ["N", 0.5859, 0.6396, 0.9676], ["O", 0.1094, 0.5609, 0.6811], ["O", 0.353, 0.5901, 0.8731], ["O", 0.7053, 0.9137, 0.6335], ["O", 0.8536, 0.2745, 0.6501], ["O", 0.7572, 0.7186, 0.9172], ["O", 0.2982, 0.2701, 0.502], ["Si", 0.8035, 0.3374, 0.6088], ["Si", 0.0866, 0.1138, 0.5104], ["Si", 0.7434, 0.7738, 0.7525], ["N", 0.7279, 0.4179, 0.9369], ["Si", 0.8012, 0.5327, 0.4884], ["O", 0.2302, 0.29, 0.5881], ["O", 0.7759, 0.5787, 0.5353], ["O", 0.7757, 0.8438, 0.4643], ["Si", 0.7281, 0.0517, 0.9149], ["O", 0.5395, 0.4939, 0.6205], ["O", 0.7056, 0.1828, 0.5056], ["O", 0.701, 0.5277, 0.6804]]}, "definitions": "The barrier for holes is the channel's valence edge less the insulator's, and that for electrons is the insulator's conduction edge less the channel's. By our own rule, the glass's valence edge passes over one filled level for every 20 anions, which in oxides usually puts it 0.2 to 0.7 eV under the highest, and with nitrogen can put it further. Its conduction edge passes over up to as many empty levels that are spread over fewer than ten atoms.", "run_times": ["r²SCAN and HSE06 on the channel's crystal in our DFT code (8 atoms): 49 s on 16 vCPUs (AMD EPYC).", "melt, quench and vibrations of the glass with PET-MAD, 6 runs (121 atoms): 1,526 to 1,768 s each on 4 vCPUs (Intel Xeon).", "r²SCAN relaxation of the glass in our DFT code, 6 runs (121 atoms): 119 to 493 s each on 16 vCPUs (AMD EPYC, Intel Xeon).", "levels of the glass in our DFT code, once with HSE06 and twice with dielectric-dependent PBE0, 6 runs (121 atoms): 172 to 542 s each on 16 vCPUs (AMD EPYC, Intel Xeon).", "melt and quench of the insulator on the channel with PET-MAD, 10 runs (243 atoms): 580 to 2,137 s each on 16 vCPUs (AMD EPYC, Intel Xeon).", "r²SCAN relaxation of the stack in our DFT code, 10 runs (243 atoms): 220 to 588 s each on 16 vCPUs (AMD EPYC, Intel Xeon)."]}